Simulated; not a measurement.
{"formula": "Sc4Mg3Ga", "space_group": "P4/mmm", "property": "surface energy and work function", "of": {"face": "(0 0 1)", "terminations": ["Sc, with Mg at 1.84 Å beneath it as cut", "Mg, with Sc at 1.92 Å and Mg at 3.75 Å beneath it as cut"]}, "method": {"name": "r²SCAN on a slab", "program": "dft", "known_error": "In our r²SCAN tests on four faces of Fe and Ni, work functions were 0.25 to 1.0 eV too low, and Fe's mean surface energy matched measurement; other magnets' are untested."}, "notes": ["The slab was started in the crystal's magnetic order, and no other was tried at the face.", "The surface stress is rough: in our test on one face of a metal, it went from 0.8 to 1.9 N/m with the mesh and the thickness.", "The cut breaks 32.9 Sc–Mg (3.12 Å) bonds per nm², for the two new faces together.", "The slab's two sides differ, so its energy and stress are their means, and any pair of numbers is in the order of the terminations.", "The slab is bare and stoichiometric. A learned potential (PET-OMat) chose its cut and starting positions, from which r²SCAN relaxed it, with its middle held. A reconstruction may have been missed, and no other thickness was tried."], "caution": "The crystal's structure or ground state is in some doubt; see the notes after the results.", "structure": {"cell": {"a": 3.488, "c": 14.463}, "sites": [["Sc", "2g", 0, 0, 0.1324], ["Sc", "2g", 0, 0, 0.3905], ["Mg", "1c", 0.5, 0.5, 0], ["Mg", "2h", 0.5, 0.5, 0.2595], ["Ga", "1d", 0.5, 0.5, 0.5]], "relaxed_in": "r²SCAN", "starting_structure": "a calculated one from the Alexandria database", "slab": {"atoms": 16, "thickness_A": 14.5, "surface_cell": {"a": 3.49, "b": 6.98, "gamma": 90.0}}}, "values": {"mean_surface_energy_J_per_m2": 1.08, "work_function_eV": [3.11, 3.4], "mean_tensile_surface_stress_averaged_over_directions_N_per_m": 1.6, "outer_atoms_move_out_from_slab_middle_A": [{"Sc": -0.1}, {"Mg": 0.07}]}, "ground_state": {"method": "r²SCAN", "program": "dft", "energy_above_hull_meV_per_atom": 27, "magnetic_order": "ferromagnetic", "kind_of_order_is_decided_in_this_method": false}, "notes_on_the_results": {"notes": ["Another cut of this face gives 1.11 J/m², as the mean of its two sides.", "The remaining notes are on the crystal's structure and ground state.", "The magnetic order is undecided, since the lowest states are too close to rank with confidence. DFT often gives a metal weak moments that the real one lacks, so this one's may not be real."]}, "run_times": {"this_property": ["The learned potential PET-OMat, first guess at the structure, which DFT may not use (16 atoms): 9 s on 4 vCPUs (Intel Xeon).", "The learned potential PET-OMat, screening and relaxations of candidate slabs, 4 runs: from 24 s (at most 96 atoms, 1 face) to 2.8 min (at most 96 atoms, 11 faces) on 16 vCPUs, summing to 4.9 min.", "r²SCAN relaxation in a fixed cell, 5 runs (spin-polarised, cell with vacuum): from 2.0 min (16 atoms, 66 k-points, 3 steps) to 46 min (64 atoms, 22 k-points, 12 steps) on 16 vCPUs (Intel Xeon), summing to 68 min.", "r²SCAN single point, 9 runs (spin-polarised): from 2.2 min (16 atoms, 640 k-points) to 14 min (32 atoms, 64 k-points, cell with vacuum) on 16 vCPUs (Intel Xeon), summing to 57 min.", "Together these used 35 vCPU-hours.", "These runs were for 5 cuts of its faces together."]}}